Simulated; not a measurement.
{"formula": "HfZrCo", "space_group": "Fddd", "property": "electric field gradients and quadrupole couplings", "method": {"name": "r²SCAN", "program": "dft", "known_error": "In our tests on 74 crystals, none a known magnet or with a U, 83 quadrupole couplings lay typically 10% from the measured ones, but small ones can be far off, and in four salts with nearly degenerate d orbitals Fe's Mössbauer splittings were mostly 1.6 to 3 times too large."}, "notes": ["The gradients are for atoms at rest. Vzz is the tensor's principal value of largest size. A coupling is the size of eQVzz/h, for the isotope's tabulated quadrupole moment Q (Stone, IAEA, INDC(NDS)-0833, 2021).", "Spin–orbit coupling is left out, which can move the gradients at and beside Hf. In our tests it moved some heavy elements' by next to nothing, and Bi's in Bi₂Se₃ by over half.", "The gradients are those of the magnetic state, whose order, uneven filling of the orbitals or slight distortion can give a site a gradient or an asymmetry that the structure's symmetry forbids. Where it makes a site's atoms differ, the largest is given. An NQR line leaves out the hyperfine field of that order, which would split it.", "The remaining notes are on the crystal's structure and ground state.", "r²SCAN puts the magnetic metals Cr, Fe and Co too low in energy beside many of their compounds, so one that has been made can seem unstable, most of all where that element is among its competing phases.", "r²SCAN can give a metal moments that are too large, or that the real one lacks, and can choose the wrong order."], "caution": "Some of these results are doubtful; see the notes after them.", "values": {"sites": {"Hf": {"Vzz_1e21_V_per_m2": -20.3, "asymmetry": 0.98, "isotope": "177Hf", "quadrupole_coupling_size_MHz": 1658, "highest_NQR_line_MHz": 318}, "Zr": {"Vzz_1e21_V_per_m2": -7.29, "asymmetry": 0.74, "isotope": "91Zr", "quadrupole_coupling_size_MHz": 31.0, "highest_NQR_line_MHz": 8.56}, "Co": {"Vzz_1e21_V_per_m2": -3.41, "asymmetry": 0.53, "Vzz_axis": "at 76° to its shortest bond (to Hf)", "isotope": "59Co", "quadrupole_coupling_size_MHz": 34.6, "highest_NQR_line_MHz": 7.21}}}, "structure": {"origin_choice": 2, "cell": {"a": 5.166, "b": 9.495, "c": 17.731}, "sites": [["Hf", "16g", 0.125, 0.125, 0.0385], ["Zr", "16f", 0.125, 0.4634, 0.125], ["Co", "16g", 0.125, 0.125, 0.5006]], "relaxed_in": "r²SCAN", "starting_structure": "a calculated one from the Alexandria database"}, "ground_state": {"method": "r²SCAN", "program": "dft", "energy_above_hull_meV_per_atom": 112, "magnetic_order": "antiferromagnetic"}, "notes_on_the_results": {"notes": ["By Löwdin's projections, Co's d orbitals hold 7.89 electrons, and dxy + dx²−y² − (dxz + dyz)/2 − dz² is 0.00, with z along the axis of Vzz. These counts move charge from anions to cations, so they compare only between sites with like neighbours, and to about 0.03 electron. A positive imbalance makes Vzz more positive, but uneven p orbitals, which aren't counted, often outweigh it.", "At Hf and Zr, a coarser mesh of k-points may change the gradient by up to a quarter, or by 0.04 × 10²¹ V/m² where it is small.", "Where the asymmetry is near 1, Vzz's sign and axis say little.", "The remaining notes are on the crystal's structure and ground state.", "Another structure of this formula, one from OQMD in space group Fmmm, lies 17 meV per atom below the crystal."]}, "run_times": {"this_property": ["r²SCAN single point with electric field gradients, 2 runs (12 atoms, spin-polarised): 4.2 min (480 k-points) and 8.3 min (1,029 k-points) on 16 vCPUs (Intel Xeon).", "r²SCAN single point (12 atoms, 480 k-points, spin-polarised): 6.8 min on 16 vCPUs (Intel Xeon).", "Together these used 5.2 vCPU-hours."]}}